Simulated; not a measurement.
{"formula": "Ba3Bi2Te2S4", "space_group": "R-3m", "property": "phonon spectrum", "method": {"name": "harmonic phonons by finite displacements in r²SCAN+rVV10", "program": "The DFT code for the forces and phonopy 4.13 for the interpolation, with our own scripts for the force constants and sums", "known_error": "In our tests of r²SCAN on insulators without moments, the highest optical frequency at Γ, without any longitudinal shift, was typically 1.3% from the measured one (91 crystals) and the entropy at 298 K 1.2% (62), with nine in ten within about 6 and 4%, but one soft polar mode was 30% too low."}, "notes": ["The force constants are from frozen waves at 4 distinct wavevectors, on a superlattice that is at least 8 Å across. One 10.5 Å across wasn't run, since it might have passed our limits on one calculation's memory, time or number of runs.", "The LO–TO splitting is from Born charges and ε∞ found by perturbation theory with r²SCAN.", "The optical frequencies at Γ are without the shift of the longitudinal modes.", "The sums over the modes are given whether or not the crystal survives to each temperature, and leave out anharmonicity and thermal expansion.", "An instability between the calculated wavevectors could be missed, as could a weak one to a uniform strain.", "The Debye temperature is that of a Debye spectrum with the same mean frequency, and can lie far from the usual one, which rests on the sound waves.", "The dispersion's lines are in the reciprocal axes of the conventional cell, and run from Γ up to the wave that doubles the primitive cell. A point with * is interpolated, which is least sure for the lowest branches, and can make a real mode imaginary. At ζ = 0 the longitudinal modes have their shift for that direction. On a superlattice under 10 Å across, a low mode with * can be off by half or more, as one was in our test of HfVGe.", "Wavevectors q are in the reciprocal axes of the conventional cell.", "The vibrations are calculated without spin–orbit coupling, which can shift them with such heavy atoms.", "The remaining notes are on the crystal's structure and ground state.", "The ground state's two gaps alone don't show whether spin–orbit coupling has inverted the bands.", "Without spin–orbit coupling, the gap in r²SCAN+rVV10 of a compound of Pb, Bi or Po can be far wider than the real one, as it is in PbTe and Bi₂Te₃.", "With spin–orbit coupling a gap in r²SCAN+rVV10 is usually too narrow, unless the bands are inverted, so it needn't be nearer the real one than the gap without."], "caution": "Some of these results are doubtful; see the notes after them.", "values": {"has_imaginary_modes": false, "highest_frequency_cm-1": 266, "optical_frequencies_at_gamma_cm-1": [20, 20, 31, 31, 36, 53, 53, 57, 70, 70, 93, 97, 97, 104, 104, 125, 147, 148, 161, 161, 166, 166, 170, 170, 173, 173, 179, 236, 245, 255], "highest_longitudinal_frequency_at_gamma_cm-1": 266, "frequencies_at_zone_boundary_cm-1": {"q = (0, 0, 3/2)": [13, 13, 17, 17, 18, 27, 32, 32, 51, 51, 60, 71, 71, 92, 97, 97, 104, 104, 126, 147, 148, 161, 161, 166, 166, 171, 171, 173, 173, 235, 239, 255, 266], "q = (1/2, 0, 1/2)": [40, 41, 44, 44, 53, 57, 60, 64, 75, 76, 78, 80, 93, 98, 99, 99, 106, 112, 126, 133, 133, 166, 167, 170, 170, 170, 172, 175, 182, 185, 186, 208, 227], "q = (0, 1/2, 1)": [40, 41, 44, 44, 55, 58, 58, 62, 75, 76, 80, 80, 93, 96, 99, 102, 105, 112, 127, 130, 134, 166, 167, 170, 170, 171, 173, 175, 180, 185, 186, 208, 227]}, "dispersion_cm-1": {"(ζ, 0, 0)": {"ζ = 0": [0, 0, 0, 20, 20, 31, 36, 38, 53, 53, 57, 70, 73, 93, 97, 104, 104, 115, 125, 147, 148, 161, 167, 167, 168, 170, 173, 173, 179, 226, 236, 245, 255], "ζ = 3/4*": [32, 32, 33, 38, 48, 54, 55, 62, 66, 71, 77, 89, 91, 99, 102, 103, 111, 115, 120, 133, 136, 156, 162, 163, 169, 169, 173, 181, 191, 195, 209, 221, 228], "ζ = 3/2": [40, 41, 44, 44, 55, 58, 58, 62, 75, 76, 80, 80, 93, 96, 99, 102, 105, 112, 127, 130, 134, 166, 167, 170, 170, 171, 173, 175, 180, 185, 186, 208, 227]}, "(ζ, ζ, 0)": {"ζ = 0": [0, 0, 0, 20, 20, 31, 36, 38, 53, 53, 57, 70, 73, 93, 97, 104, 104, 115, 125, 147, 148, 161, 167, 167, 168, 170, 173, 173, 179, 226, 236, 245, 255], "ζ = 1/3*": [30, 30, 38, 39, 71, 71, 74, 74, 81, 88, 88, 97, 98, 102, 105, 106, 106, 111, 112, 120, 120, 163, 164, 167, 169, 170, 170, 185, 185, 192, 198, 198, 199], "ζ = 1/2": [40, 41, 44, 44, 55, 58, 58, 62, 75, 76, 80, 80, 93, 96, 99, 102, 105, 112, 127, 130, 134, 166, 167, 170, 170, 171, 173, 175, 180, 185, 186, 208, 227]}, "(0, 0, ζ)": {"ζ = 0": [0, 0, 0, 20, 20, 31, 31, 36, 53, 53, 57, 70, 70, 93, 97, 97, 104, 104, 125, 148, 148, 161, 161, 167, 167, 170, 170, 173, 173, 236, 239, 255, 266], "ζ = 3/4*": [8, 8, 11, 19, 19, 32, 32, 33, 52, 52, 59, 71, 71, 93, 97, 97, 104, 104, 126, 147, 148, 161, 161, 166, 166, 170, 170, 173, 173, 236, 239, 255, 266], "ζ = 3/2": [13, 13, 17, 17, 18, 27, 32, 32, 51, 51, 60, 71, 71, 92, 97, 97, 104, 104, 126, 147, 148, 161, 161, 166, 166, 171, 171, 173, 173, 235, 239, 255, 266]}}, "density_of_states": {"bin_width_cm-1": 20, "percent_of_modes": [0, 9, 9, 14, 10, 14, 7, 2, 20, 8, 4, 3, 0, 0]}, "mean_frequency_cm-1": 118, "mean_frequency_by_element_cm-1": {"Ba": 91, "Bi": 67, "Te": 95, "S": 175}, "debye_temperature_of_the_mean_frequency_K": 226, "widest_gap_cm-1": 0, "zero_point_energy_meV_per_atom": 21.9, "vibrational_free_energy_meV_per_atom": {"50 K": 20, "100 K": 14, "200 K": -14, "298 K": -53, "600 K": -218, "1000 K": -496}, "vibrational_entropy_J_per_K_mol_atoms": {"50 K": 7.7, "100 K": 18.6, "200 K": 33.5, "298 K": 43.0, "600 K": 60.2, "1000 K": 72.8}, "isochoric_heat_capacity_J_per_K_mol_atoms": {"50 K": 11.7, "100 K": 19.3, "200 K": 23.2, "298 K": 24.1, "600 K": 24.7, "1000 K": 24.9}, "isochoric_specific_heat_at_298_K_J_per_g_K": 0.219, "mean_on_site_force_constant_N_per_m": {"Ba": 77, "Bi": 75, "Te": 76, "S": 60}, "rms_displacement_along_one_axis_at_298_K_Å": {"Ba": 0.102, "Bi": 0.133, "Te": 0.114, "S": 0.112}, "rms_displacement_along_one_axis_at_0_K_Å": {"Ba": 0.039, "Bi": 0.04, "Te": 0.041, "S": 0.058}, "rms_displacement_by_axis_at_298_K_Å": {"Ba": {"c": 0.11, "perpendicular to c": 0.098}, "Bi": {"c": 0.136, "perpendicular to c": 0.132}, "Te": {"c": 0.124, "perpendicular to c": 0.109}, "S": {"c": 0.11, "perpendicular to c": 0.113}}}, "structure": {"cell": {"a": 4.408, "c": 63.337}, "sites": [["Ba", "3a", 0, 0, 0], ["Ba", "6c", 0, 0, 0.2737], ["Bi", "6c", 0, 0, 0.4491], ["Te", "6c", 0, 0, 0.1907], ["S", "6c", 0, 0, 0.0885], ["S", "6c", 0, 0, 0.3631]], "relaxed_in": "r²SCAN+rVV10", "starting_structure": "a calculated one, made by putting other elements into a structure from the Materials Project or the Crystallography Open Database and relaxing it with the learned potential PET-OMat"}, "ground_state": {"method": "r²SCAN+rVV10", "program": "dft", "energy_above_hull_meV_per_atom": 29, "magnetic_order": "none"}, "notes_on_the_results": {"notes": ["The zone's boundary is listed only where a wave doubles the cell. The softest mode there has 39% of its kinetic energy on Bi, 34% on Ba and 18% on Te, and moves the atoms mostly perpendicular to c.", "The spectrum has no gap wider than 6 cm⁻¹.", "The displacements are rough, since they rest on long waves that slide layers, chains or molecules past one another."]}, "run_times": {"this_property": ["r²SCAN+rVV10 single point (11 atoms, 200 k-points): 11 s on 4 vCPUs (AMD EPYC).", "r²SCAN+rVV10 single point, 42 runs: from 12 s (11 atoms, 200 k-points) to 88 s (22 atoms, 100 k-points) on 16 vCPUs, summing to 31 min.", "r²SCAN DFPT permittivity and Born charges with their ground state (11 atoms, 100 k-points, further k-points of its own for the field's response): 45 s on 16 vCPUs (AMD EPYC).", "phonopy, phonon spectrum and thermal properties from given force constants (11 atoms): 5 s on 4 vCPUs (Intel Xeon).", "phonopy, phonon density of states from given force constants (11 atoms): 3 s on 4 vCPUs (Intel Xeon).", "phonopy, phonon dispersion from given force constants (11 atoms): 2 s on 4 vCPUs (Intel Xeon).", "Together these used 8.6 vCPU-hours."]}}